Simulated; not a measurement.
{"formula": "CoB", "space_group": "Pnma", "property": "core-level shift in X-ray photoemission", "of": {"line": "B 1s", "reference": "ZrB₂, in space group 191"}, "method": {"name": "r²SCAN without spin–orbit coupling, with a core electron lifted to the Fermi level on one atom in a supercell of 64 atoms, and the valence electrons relaxed (ΔSCF). Our own script subtracts the reference crystal's result", "program": "VASP 6.6.1", "known_error": "In our tests on 43 lines of metals it missed the measured shifts by 0.3 eV on average, and Pd's and Pt's in intermetallics were about 0.6 too high."}, "notes": ["A positive shift is a higher binding energy than the reference's. The initial-state part is from the level's depth in the ground state, and the screening part is positive where the hole is screened less well than in the reference. Satellites, vibrations and surfaces are left out.", "The level's depth is from the crystal's own cell, and the screening part from two runs of the supercell with the same settings, with the hole and without. There the hole's atom is a species of its own, and the others may have softer PAW files.", "The reference was calculated at its measured structure."], "caution": "The crystal's structure or ground state is in some doubt; see the notes after the results.", "values": {"binding_energy_from_the_fermi_level_eV": 188.32, "binding_energy_shift_eV": 0.42, "initial_state_part_eV": 0.48, "screening_part_eV": -0.05, "counted_from": "the Fermi level", "reference_counted_from": "the Fermi level"}, "structure": {"cell": {"a": 5.114, "b": 3.044, "c": 3.881}, "sites": [["Co", "4c", 0.1772, 0.25, 0.1276], ["B", "4c", 0.0322, 0.25, 0.6251]], "relaxed_in": "r²SCAN", "starting_structure": "a measured one from the Crystallography Open Database"}, "ground_state": {"method": "r²SCAN", "program": "our DFT code", "energy_above_hull_meV_per_atom": 0, "magnetic_order": "none"}, "notes_on_the_results": {"notes": ["The remaining notes are on the crystal's structure and ground state.", "The ground state's bands, in r²SCAN, touch or overlap only slightly, and that functional can close a real gap."]}, "run_times": {"this_property": ["VASP, r²SCAN ground state with its core levels, 2 runs: 29 s (3 atoms, 8,379 k-points) and 59 s (8 atoms, 1,386 k-points) on 16 vCPUs.", "VASP, r²SCAN ΔSCF core-level binding energy from a ground state and a core-hole run, 2 runs: 12 min (81 atoms, 48 k-points) and 15 min (64 atoms, 4×4×4 k-mesh) on 16 vCPUs (AMD EPYC).", "Together these used 7.7 vCPU-hours.", "Its runs, timed or not, include those on its reference."]}}